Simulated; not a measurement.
{"formula": "LaYAgZn", "space_group": "P4mm", "property": "relaxed structure and formation energy", "method": {"name": "r²SCAN", "program": "dft", "known_error": "On alloys and other crystals with few anions or none in our tests, it missed measured formation enthalpies by 0.05 eV per atom and volumes by 1.5% on average. Its competing phases and elements may have used any of our builds. Put on one zero, their energies agreed within 0.13 meV per atom in nine of ten, but about one magnetic run in fifty ended in another state."}, "notes": ["A learned potential took the relaxation's first steps, and DFT finished it. No distortion of lower symmetry was looked for, except any that an order of spins or orbitals brings, so the crystal may be unstable against one.", "The hull is built from a list of measured and predicted phases of these elements, in the same method. Most of those were relaxed by a learned potential and then loosely by DFT, which in a few left the potential's cell as it was.", "In our tests the cohesive energies of 22 transition metals missed by 0.4 eV per atom on average, and a compound carries its elements' errors in proportion.", "The states at the Fermi level are averaged over about 0.1 eV.", "Our list of phases has no other structure of this formula, so none was compared."], "caution": "Some of these results are doubtful; see the notes after them.", "values": {"formation_energy_eV_per_atom": -0.323, "energy_above_hull_meV_per_atom": 7, "cohesive_energy_eV_per_atom": 3.42, "band_gap_eV": 0.0, "states_at_fermi_level_per_eV_per_atom": 0.68, "unenhanced_sommerfeld_coefficient_mJ_per_K2_per_mol_of_atoms": 1.6, "density_g_per_cm3": 6.64, "volume_Å3_per_atom": 25.06, "magnetic_order": "ferromagnetic", "kind_of_order_is_decided_in_this_method": false, "net_moment_μB_per_formula_unit": 0.18, "dimensions_of_bonding": 3, "is_polar": true, "nearest_neighbours_Å": {"Y–Zn": 3.07, "Y–Ag": 3.09, "La–Zn": 3.26}, "neighbours": {"La": "4 Zn at 3.26 Å, 4 Ag at 3.37 Å, 2 Y at 3.64 and 3.85 Å and 4 La at 3.66 Å", "Y": "4 Zn at 3.07 Å, 4 Ag at 3.09 Å, 2 La at 3.64 and 3.85 Å and 4 Y at 3.66 Å", "Ag": "4 Y at 3.09 Å, 1 Zn at 3.34 Å, 4 La at 3.37 Å and 4 Ag at 3.66 Å", "Zn": "4 Y at 3.07 Å, 4 La at 3.26 Å and 1 Ag at 3.34 Å"}, "shortest_distances_of_other_pairs_Å": {"Zn–Zn": 3.66}, "lowest_mixture_of_other_formulas": [{"formula": "La3AgZn2", "space_group": "P4/mmm", "share_of_atoms": 0.5, "formation_energy_eV_per_atom": -0.312, "structure_is_from": "Alexandria"}, {"formula": "Y3Ag2Zn", "space_group": "P4/mmm", "share_of_atoms": 0.5, "formation_energy_eV_per_atom": -0.349, "structure_is_from": "Alexandria"}], "energy_above_that_mixture_meV_per_atom": 7}, "structure": {"cell": {"a": 3.659, "c": 7.487}, "sites": [["La", "1a", 0, 0, 0], ["Y", "1a", 0, 0, 0.4861], ["Ag", "1b", 0.5, 0.5, 0.7119], ["Zn", "1b", 0.5, 0.5, 0.2655]], "relaxed_in": "r²SCAN", "before_relaxation": {"source": "a calculated one from the Alexandria database", "space_group": "P4mm", "cell": {"a": 3.68, "c": 7.492}, "sites": [["La", "1a", 0, 0, 0], ["Y", "1a", 0, 0, 0.485], ["Ag", "1b", 0.5, 0.5, 0.7142], ["Zn", "1b", 0.5, 0.5, 0.2619]]}}, "notes_on_the_results": {"notes": ["The formation energy is relative to double hcp La, hcp Y (ferromagnetic in r²SCAN, unlike the real metal; the moments lower that metal by about 40 meV per Y atom), fcc Ag and hcp Zn.", "The magnetic order is undecided, since a rougher run with opposed spins, which are slight within the atomic spheres, ended near or below parallel spins and wasn't followed up. DFT often gives a metal weak moments that the real one lacks, so this one's may not be real."]}, "run_times": {"relaxation_and_ground_state": ["The learned potential PET-MAD, first guess at the structure, which DFT may not use (4 atoms): 14 s on 4 vCPUs (AMD EPYC).", "r²SCAN single point, 11 runs: from 7 s (4 atoms, 294 k-points, light settings) to 46 s (8 atoms, 192 k-points, spin-polarised, light settings) on 4 vCPUs (AMD EPYC), summing to 3.7 min.", "r²SCAN relaxation (4 atoms, 384 k-points, spin-polarised, 5 steps): 31 s on 4 vCPUs (AMD EPYC).", "r²SCAN relaxation, 2 runs (4 atoms, 2,028 k-points): 14 s (4 steps) and 35 s (spin-polarised, 5 steps) on 16 vCPUs (AMD EPYC).", "r²SCAN single point with band energies (4 atoms, 2,028 k-points, bands at 205 k-points, spin-polarised): 23 s on 16 vCPUs (AMD EPYC).", "Together these used 37 vCPU-minutes."]}}